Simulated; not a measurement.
{"formula": "Sc7Ir2Te2", "space_group": "Imm2", "property": "Bader charges", "method": {"name": "r²SCAN, with Bader's analysis of the density", "program": "our DFT code", "known_error": "In our tests on over 100 crystals, our DFT code's and VASP's mean charges of an element differed by 0.01 e in the median, and by about 0.3 e at most, in perchlorates, where our DFT code's match a calculation with all the electrons."}, "notes": ["Sites are numbered by element in the order of the structure's list, and are given only where an element's atoms differ by 0.05 e or more.", "A Bader charge is not an oxidation state: in a salt it's usually smaller, and in an alloy it also counts how the atoms share the space.", "Our own script averages the atoms' charges, and gives any maximum of the density on a bond between two like atoms of a non-metal or metalloid to those atoms.", "Electrons between the atoms, as in an electride, count as an atom's unless the density has a maximum there.", "The values leave out spin–orbit coupling."], "structure": {"cell": {"a": 3.781, "b": 14.469, "c": 8.878}, "sites": [["Sc", "2a", 0, 0, 0], ["Sc", "4d", 0, 0.1334, 0.4156], ["Sc", "4d", 0, 0.3123, 0.6353], ["Sc", "4d", 0, 0.3553, 0.2708], ["Ir", "4d", 0, 0.2342, 0.938], ["Te", "2a", 0, 0, 0.6625], ["Te", "2b", 0, 0.5, 0.7623]], "relaxed_in": "r²SCAN", "starting_structure": "a calculated one, made by putting other elements into a structure from the Materials Project or the Crystallography Open Database and relaxing it with the learned potential PET-OMat"}, "values": {"mean_charges_e": {"Sc": 1.41, "Ir": -3.29, "Te": -1.63}, "charges_of_unlike_sites_e": {"Sc1": 1.14, "Sc2": 1.47, "Sc3": 1.43, "Sc4": 1.45, "Te1": -1.58, "Te2": -1.68}, "mean_basin_volumes_Å3": {"Sc": 13.2, "Ir": 38.7, "Te": 36.4}}, "ground_state": {"method": "r²SCAN", "program": "our DFT code", "energy_above_hull_meV_per_atom": 6, "magnetic_order": "none"}, "run_times": {"this_property": ["Our DFT code, r²SCAN single point with Bader charges (11 atoms, 432 k-points): 21 s on 16 vCPUs (AMD EPYC)."]}}